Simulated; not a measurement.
{"formula": "V5Ru6As", "space_group": "Immm", "property": "electric field gradients and quadrupole couplings", "method": {"name": "r²SCAN", "program": "dft", "known_error": "In our tests on 74 crystals, none a known magnet or with a U, 83 quadrupole couplings lay typically 10% from the measured ones, but small ones can be far off, and in four salts with nearly degenerate d orbitals Fe's Mössbauer splittings were mostly 1.6 to 3 times too large."}, "notes": ["The gradients are for atoms at rest. Vzz is the tensor's principal value of largest size. A coupling is the size of eQVzz/h, for the isotope's tabulated quadrupole moment Q (Stone, IAEA, INDC(NDS)-0833, 2021). A site's number counts its element's sites in the structure's order.", "The gradients are those of the magnetic state, whose order, uneven filling of the orbitals or slight distortion can give a site a gradient or an asymmetry that the structure's symmetry forbids. Where it makes a site's atoms differ, the largest is given. An NQR line leaves out the hyperfine field of that order, which would split it.", "The remaining notes are on the crystal's structure and ground state.", "r²SCAN can give a metal moments that are too large, or that the real one lacks, and can choose the wrong order."], "caution": "The crystal's structure or ground state is in some doubt; see the notes after the results.", "structure": {"cell": {"a": 4.114, "b": 6.377, "c": 12.301}, "sites": [["V", "2a", 0, 0, 0], ["V", "4i", 0, 0, 0.3174], ["V", "4j", 0.5, 0, 0.1464], ["Ru", "4h", 0, 0.2249, 0.5], ["Ru", "8l", 0, 0.2644, 0.1682], ["As", "2d", 0.5, 0, 0.5]], "relaxed_in": "r²SCAN", "starting_structure": "a calculated one from the Alexandria database"}, "values": {"sites": {"V1": {"Vzz_1e21_V_per_m2": 2.53, "asymmetry": 0.5, "isotope": "51V", "quadrupole_coupling_size_MHz": 3.18, "highest_NQR_line_MHz": 0.663}, "V2": {"Vzz_1e21_V_per_m2": -2.04, "asymmetry": 0.46, "isotope": "51V", "quadrupole_coupling_size_MHz": 2.56, "highest_NQR_line_MHz": 0.536}, "V3": {"Vzz_1e21_V_per_m2": -0.76, "asymmetry": 0.09, "isotope": "51V", "quadrupole_coupling_size_MHz": 0.952, "highest_NQR_line_MHz": 0.204}, "Ru1": {"Vzz_1e21_V_per_m2": 1.31, "asymmetry": 0.08, "isotope": "101Ru", "quadrupole_coupling_size_MHz": 14.6, "highest_NQR_line_MHz": 4.37}, "Ru2": {"Vzz_1e21_V_per_m2": 5.33, "asymmetry": 0.27, "isotope": "101Ru", "quadrupole_coupling_size_MHz": 59.3, "highest_NQR_line_MHz": 17.5}, "As": {"Vzz_1e21_V_per_m2": -2.85, "asymmetry": 0.7, "Vzz_axis": "along a", "isotope": "75As", "quadrupole_coupling_size_MHz": 21.4, "highest_NQR_line_MHz": 11.6}}}, "ground_state": {"method": "r²SCAN", "program": "dft", "energy_above_hull_meV_per_atom": 45, "magnetic_order": "antiferromagnetic", "kind_of_order_is_decided_in_this_method": false}, "notes_on_the_results": {"notes": ["By Löwdin's projections, As's p orbital along the axis of Vzz holds 1.21 electrons, and the two across it 1.19 each on average. These counts move charge from anions to cations, so they compare only between sites with like neighbours, and to about 0.03 electron. In our tests an imbalance of under 0.2 electron followed the gradient poorly.", "At V1, V2, V3, Ru1 and Ru2, a coarser mesh of k-points may change the gradient by up to a quarter, or by 0.04 × 10²¹ V/m² where it is small.", "The remaining notes are on the crystal's structure and ground state.", "The magnetic order is undecided, since the lowest states are too close to rank with confidence."]}, "run_times": {"this_property": ["r²SCAN single point with electric field gradients, 2 runs (24 atoms, spin-polarised): 2.0 min (288 k-points) and 3.9 min (576 k-points) on 16 vCPUs (AMD EPYC).", "r²SCAN single point (24 atoms, 288 k-points, spin-polarised): 2.5 min on 16 vCPUs (AMD EPYC).", "Together these used 2.3 vCPU-hours."]}}